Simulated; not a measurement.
{"formula": "ScZrRuAl", "space_group": "P4mm", "property": "relaxed structure and formation energy", "method": {"name": "r²SCAN", "program": "dft", "known_error": "On alloys and other crystals with few anions or none in our tests, it missed measured formation enthalpies by 0.05 eV per atom and volumes by 1.5% on average. Its competing phases and elements may have used any of our builds. Put on one zero, their energies agreed within 0.13 meV per atom in nine of ten, but about one magnetic run in fifty ended in another state."}, "notes": ["A learned potential took the relaxation's first steps, and DFT finished it. No distortion of lower symmetry was looked for, except any that an order of spins or orbitals brings, so the crystal may be unstable against one.", "The hull is built from a list of measured and predicted phases of these elements, in the same method. Most of those were relaxed by a learned potential and then loosely by DFT, which in a few left the potential's cell as it was.", "In our tests the cohesive energies of 22 transition metals missed by 0.4 eV per atom on average, and a compound carries its elements' errors in proportion.", "The states at the Fermi level are averaged over about 0.1 eV.", "Our list of phases has no other structure of this formula, so none was compared."], "values": {"formation_energy_eV_per_atom": -0.607, "energy_above_hull_meV_per_atom": 28, "cohesive_energy_eV_per_atom": 5.51, "band_gap_eV": 0.0, "states_at_fermi_level_per_eV_per_atom": 0.26, "unenhanced_sommerfeld_coefficient_mJ_per_K2_per_mol_of_atoms": 0.61, "density_g_per_cm3": 6.08, "volume_Å3_per_atom": 18.03, "magnetic_order": "none", "dimensions_of_bonding": 3, "is_polar": true, "nearest_neighbours_Å": {"Sc–Ru": 2.78, "Zr–Ru": 2.81, "Sc–Al": 2.93}, "neighbours": {"Sc": "4 Ru at 2.78 Å, 4 Al at 2.93 Å, 2 Zr at 3.13 and 3.60 Å and 4 Sc at 3.28 Å", "Zr": "4 Ru at 2.81 Å, 4 Al at 2.94 Å, 2 Sc at 3.13 and 3.60 Å and 4 Zr at 3.28 Å", "Ru": "4 Sc at 2.78 Å, 4 Zr at 2.81 Å, 4 Ru at 3.28 Å and 2 Al at 3.33 and 3.39 Å", "Al": "4 Sc at 2.93 Å, 4 Zr at 2.94 Å, 4 Al at 3.28 Å and 2 Ru at 3.33 and 3.39 Å"}, "lowest_mixture_of_other_formulas": [{"formula": "Sc2RuAl", "space_group": "P4/mmm", "share_of_atoms": 0.357, "formation_energy_eV_per_atom": -0.622, "structure_is_by_analogy": true}, {"formula": "ScZr3Ru4", "space_group": "R-3m", "share_of_atoms": 0.286, "formation_energy_eV_per_atom": -0.736, "structure_is_by_analogy": true}, {"formula": "Zr4Al3", "space_group": "P6/mmm", "share_of_atoms": 0.25, "formation_energy_eV_per_atom": -0.512, "structure_is_from": "the Materials Project"}, {"formula": "Sc2RuAl3", "space_group": "P6_3/mmc", "share_of_atoms": 0.107, "formation_energy_eV_per_atom": -0.698, "structure_is_from": "the Materials Project"}], "energy_above_that_mixture_meV_per_atom": 28}, "structure": {"cell": {"a": 3.275, "c": 6.723}, "sites": [["Sc", "1a", 0, 0, 0], ["Zr", "1a", 0, 0, 0.4652], ["Ru", "1b", 0.5, 0.5, 0.229], ["Al", "1b", 0.5, 0.5, 0.7334]], "relaxed_in": "r²SCAN", "before_relaxation": {"source": "a calculated one from the Alexandria database", "space_group": "P4mm", "cell": {"a": 3.281, "c": 6.773}, "sites": [["Sc", "1a", 0, 0, 0], ["Zr", "1a", 0, 0, 0.4656], ["Ru", "1b", 0.5, 0.5, 0.2277], ["Al", "1b", 0.5, 0.5, 0.7335]]}}, "notes_on_the_results": {"notes": ["The formation energy is relative to hcp Sc (ferromagnetic in r²SCAN, unlike the real metal; the moments lower that metal by about 40 meV per Sc atom), ω-Zr (lower in r²SCAN than its usual form), hcp Ru and fcc Al.", "No lower state came from starting with parallel spins.", "It has no gap, as the valence and conduction bands overlap, by at least 0.38 eV."]}, "run_times": {"relaxation_and_ground_state": ["The learned potential PET-MAD, first guess at the structure, which DFT may not use (4 atoms): 13 s on 4 vCPUs (AMD EPYC).", "r²SCAN single point, 4 runs (4 atoms): from 5 s (432 k-points, light settings) to 9 s (432 k-points, spin-polarised, light settings) on 4 vCPUs (AMD EPYC), summing to 31 s.", "r²SCAN relaxation (4 atoms, 512 k-points, 6 steps): 16 s on 4 vCPUs (AMD EPYC).", "r²SCAN relaxation (4 atoms, 2,744 k-points, 5 steps): 10 s on 16 vCPUs (AMD EPYC).", "r²SCAN single point with band energies, 3 runs (4 atoms, 576 k-points): from 9 s (bands at 27 k-points) to 13 s (bands at 269 k-points) on 4 vCPUs (AMD EPYC), summing to 31 s.", "r²SCAN single point with band energies (4 atoms, 576 k-points, bands at 848 k-points): 11 s on 16 vCPUs (AMD EPYC).", "Together these used 12 vCPU-minutes."]}}